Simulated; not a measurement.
{"reaction": "[Ru(H₂O)₆]³⁺ + C₄H₂O₄²⁻ ⇌ [Ru(C₄H₃O₄)(OH)(H₂O)₄]⁺ + H₂O", "what": "Binding of C₄H₂O₄²⁻, to give Ru(III) with 1 × maleate, at a net charge of +1", "ligand": {"name": "maleate", "as_a_neutral_molecule": "C₄H₄O₄", "SMILES_without_its_movable_protons,_and_with_its_donors_numbered": "[O-:1]C(=[O:2])/C=C\\C([O-:3])=[O:4]"}, "about": "An equilibrium in water at 25 °C and infinite dilution, of the sort that decides what wet etches, cleans and polishes dissolve and keep in solution. A complex here has one central atom, and is given in its lowest form found, with whatever number of bound waters that has. Ions and ligands are crossed to fill series, so many of these species would really precipitate, polymerise or react further, or form too slowly to be seen, and none of that is considered.", "series": ["Binding of C₄H₂O₄²⁻, to give M(III) with 1 × maleate, at a net charge of +1", "Binding of L, with a charge of −2, to give Ru(III) with 1 × L, at a net charge of +1", "Binding of C₄H₂O₄²⁻, to give Ru(III) with n × maleate, at a net charge of +3 − 2n"], "method": {"solvent": "There are two models of the water, both inside a continuum. The fuller one gives each solute 12 explicit outer waters, beyond any that are bound to its centre. The other has no outer waters. The continuum has no hydrogen bonds, and hydrates small or highly charged ions too weakly, so without outer waters a reaction that neutralises charge is often too favourable by many powers of ten.", "structures": "The learned potential OrbMol-v2, with a cheap continuum and corrections from DFT, searched the number of bound waters, the donors, the protons' places, the shape and the conformation. The lowest forms were then relaxed in B3LYP-D4 by PySCF, in C-PCM water with SMD's radii, with def2-SVP on H to F, def2-TZVP on heavier atoms (less the main groups' f functions), and diffuse functions on N, chalcogens and halogens. They were ranked by their free energy in ωB97M-V, the main method, less 8 kJ/mol for each bound water, which is our estimate of its gain from outer waters. The lowest was given outer waters, as were any close second and any likely form with one or two more bound waters, which may last only among outer ones. The lowest of those was then taken, by that method and the potential's vibrations, or by DFT's own where those were in doubt. It's used in every method. The model with no outer waters uses the form from which that cluster was begun, which needn't be its own lowest. Except under its clusters, a species is described below as it is with no outer waters.", "outer_waters": "The learned potential searched about 250 arrangements of the outer waters on that form, and B3LYP-D4 relaxed the whole of the likeliest cluster in which the solute keeps its protons and ligands. Its vibrations are from one-sided differences of DFT's forces, less the potential's estimate of their anharmonic error. A solute X has the chemical potential of X(H₂O)₁₂, less that of (H₂O)₁₂ at a twelfth of the liquid's concentration. One minimum so stands for the liquid's many arrangements. Bound waters may come off as it relaxes, which leaves more than 12 outer ones, and those further ones are subtracted at water's own chemical potential. The solute's conformation isn't searched again among the waters, so it may keep an inner hydrogen bond that they would really open. A free ligand, or an ion with only water's ligands, usually has the mean of two or three independent searches. Any CCSD(T) value with outer waters is ωB97M-V's, plus what CCSD(T) changes in the reaction without them, in which each proton is for this counted as H₃O⁺ less H₂O. There is none if a species has another form among the waters.", "free_energies": "All methods share the terms for nuclear motion: a rigid rotor with B3LYP-D4's unscaled harmonic vibrations, from differences of its forces, with Grimme's free-rotor entropy for modes under about 100 cm⁻¹. Small imaginary wavenumbers, which waters' nearly free turns often give, count as real. The terms include the spin's multiplicity and the symmetry number, which for a complex and its clusters is that of its donors on the nearest ideal polyhedron, halved if it's chiral and its ligand isn't. A linear complex has the whole molecule's, if that is larger. Other forms, conformers and orbital degeneracy aren't counted. Solutes are at 1 mol/L, and water is the pure liquid.", "energies": "Final energies are single points by PySCF, in the def2-TZVPD basis with density fitting, in SMD's continuum of water at 25 °C, with SMD18's radii for Br and I and at least 2 Å for each metal. Elements past Kr have def2's scalar-relativistic core potentials, and there is no other relativity, no spin–orbit coupling and no counterpoise correction. The second continuum is C-PCM, with 1.2 times the van der Waals radii (1.32 Å for H, and at least 2.4 Å for metals) and no surface tensions. The values in a vacuum are on the same structures. There most ions with two or more negative charges don't bind their last electrons, which only the basis holds in. Open shells are unrestricted. Several fillings of the centre's open shell were tried where its levels lie close.", "water": "With outer waters, a water molecule's chemical potential is the step from (H₂O)₁₂ to (H₂O)₁₃, by the means of about 16 searches of each. Without them, it's that of one molecule in the continuum, at 55.34 mol/L.", "properties": "Charges, spins and Wiberg's bond orders are of ωB97M-V's orbitals in SMD, in intrinsic atomic orbitals that are built on the free atoms' Hartree–Fock orbitals. The frontier levels are that calculation's too, where the lowest empty one is often a diffuse state, and the dipole is about the centre of mass.", "tests": "Of 464 species that were searched again with twice the starts, 13 came out over 14 kJ/mol lower with outer waters, which is 2.5 powers of ten in a constant, and 13 as much higher. The largest fall was 25 kJ/mol. Of 925 searches of outer waters on ions that had several, 1 ended over 25 kJ/mol above their middle one, or the lower of two. Such a stray is left out, but wouldn't be noticed in a complex with a ligand, which nearly always has only one. In 189 reactions with no outer waters, ωB97M-V/def2-QZVPPD was 2.9 kJ/mol from the main method on average (4.2% of their free energies' mean size). In 189 reactions with no outer waters, ωB97M-V by Psi4 was 0.9 kJ/mol from the main method on average (1.3% of their free energies' mean size).", "runs": "The runs below include those on rival forms, whose warnings needn't apply to the forms that are used."}, "results": [{"model": "with 12 outer waters", "equation": "[Ru(H₂O)₆]³⁺ + C₄H₂O₄²⁻ ⇌ [Ru(C₄H₃O₄)(OH)(H₂O)₄]⁺ + H₂O", "known_error": "Against 553 binding constants that were measured, or follow from measured constants, ωB97M-V's values with 12 outer waters were 2.5 powers of ten off on average (50% of their mean size), with a mean error of +1.8. The other methods' average misses were: PBE0-D3(BJ) 3.3, r²SCAN-D4 2.9, CCSD(T) 2.5 (on 131). Between like-charged cases that differ only in the ion or the ligand, the 2741 changes were off by 67% of their measured mean size, and 92% of the 1754 of a power of ten or more had the right sign. Within one oxidation state, the 2708 changes were off by 67% of their measured mean size, and 92% of the 1736 of a power of ten or more had the right sign. The check of ωB97M-V, whose marks were 2 powers of ten, 50% and 85%, was missed. For the 172 with a ligand that we class, like this one, as binding by two donors, the mean error was +2.3, with a standard deviation of 1.8. For the 22 with this case's charges, the mean error was +1.6, with a standard deviation of 1.7. For the 2 with this ligand, the mean error was +2.3. Too few have this ion to give an error for those.", "scatter": "Independent searches of one solute's outer waters scatter by about 6 kJ/mol, which here is a standard deviation of about 1.3 in the value.", "log₁₀ K of binding": {"ωB97M-V": 6.8, "PBE0-D3(BJ)": 7.2, "r²SCAN-D4": 7.4}, "agreement": "The 3 methods agree in sign, and span 0.6, or 9% of ωB97M-V's value. They share the structures and the model of the water, whose errors aren't in that spread."}, {"model": "with no outer waters", "equation": "[Ru(H₂O)₆]³⁺ + C₄H₂O₄²⁻ ⇌ [Ru(C₄H₃O₄)(OH)(H₂O)₄]⁺ + H₂O", "known_error": "Against 553 binding constants that were measured, or follow from measured constants, ωB97M-V's values with no outer waters were 9.3 powers of ten off on average (185% of their mean size), with a mean error of +9.3. The other methods' average misses were: PBE0-D3(BJ) 10.0, r²SCAN-D4 10.1, LC-ωPBE-D3(BJ) 10.4, CCSD(T) 9.1 (on 188). Between like-charged cases that differ only in the ion or the ligand, the 2741 changes were off by 121% of their measured mean size, and 93% of the 1754 of a power of ten or more had the right sign. Within one oxidation state, the 2708 changes were off by 120% of their measured mean size, and 93% of the 1736 of a power of ten or more had the right sign. The check of ωB97M-V, whose marks were 2 powers of ten, 50% and 85%, was missed. For the 172 with a ligand that we class, like this one, as binding by two donors, the mean error was +9.8, with a standard deviation of 4.6. For the 22 with this case's charges, the mean error was +14.4, with a standard deviation of 6.3. For the 2 with this ligand, the mean error was +9.7. Too few have this ion to give an error for those.", "log₁₀ K of binding": {"ωB97M-V": 24.6, "PBE0-D3(BJ)": 25.6, "r²SCAN-D4": 27.3, "LC-ωPBE-D3(BJ)": 23.4}, "agreement": "The 4 methods agree in sign, and span 3.9, or 16% of ωB97M-V's value. They share the structures and the model of the water, whose errors aren't in that spread.", "in_another_continuum": {"ωB97M-V in C-PCM": 42.6}}], "free_energy's_parts_kJ_per_mol": {"ωB97M-V energy in a vacuum": -2637.3, "ωB97M-V SMD solvation": 2484.2, "B3LYP-D4 nuclear motion, with spin and symmetry": 12.7, "total with no outer waters": -140.4, "ωB97M-V change to the model with outer waters": 101.7, "total with 12 outer waters": -38.7}, "species": [{"species": "[Ru(H₂O)₆]³⁺", "spin": "doublet", "spins_tried": ["doublet"], "ωB97M-V_⟨S²⟩": 0.752, "coordination_number": 6, "shape": "octahedral", "bonds_to_the_centre": [{"donor": "H₂O", "B3LYP-D4_lengths_Å": [2.025, 2.026, 2.033, 2.034, 2.084, 2.084], "ωB97M-V_bond_orders": [0.41, 0.41, 0.41, 0.41, 0.35, 0.35]}], "ωB97M-V_charges_e": {"Ru": 1.47, "H₂O, on average": 0.26}, "ωB97M-V_spin_on_the_centre": 0.92, "most_positive_proton": {"on": "O", "ωB97M-V_charge_e": 0.459, "B3LYP-D4_bond_length_Å": 0.975}, "ωB97M-V_levels_eV": {"highest filled": -10.667, "lowest empty": -1.834}, "ωB97M-V_dipole_D": 0.03, "ωB97M-V_SMD_solvation_energy_kJ_per_mol": -1990.6, "B3LYP-D4_zero_point_energy_kJ_per_mol": 409.2, "symmetry_number": 24, "searched": {"relaxations by the learned potential": 396, "constitutions ranked by DFT": 6, "forms that DFT began to relax": 10}, "its_clusters_with_outer_waters": [{"hydrogen_bonds_given_to_the_outer_waters": 12, "hydrogen_bonds_taken_from_them": 2, "ωB97M-V_charge_on_them_e": 0.99, "B3LYP-D4_bonds_to_the_centre_Å": {"H₂O": [2.018, 2.02, 2.039, 2.05, 2.105, 2.11]}, "ωB97M-V_chemical_potential_less_that_with_no_outer_waters_kJ_per_mol": -108.7}, {"hydrogen_bonds_given_to_the_outer_waters": 12, "hydrogen_bonds_taken_from_them": 2, "ωB97M-V_charge_on_them_e": 0.98, "B3LYP-D4_bonds_to_the_centre_Å": {"H₂O": [2.026, 2.027, 2.041, 2.057, 2.096, 2.103]}, "ωB97M-V_chemical_potential_less_that_with_no_outer_waters_kJ_per_mol": -104.3}, {"hydrogen_bonds_given_to_the_outer_waters": 12, "hydrogen_bonds_taken_from_them": 2, "ωB97M-V_charge_on_them_e": 1.02, "B3LYP-D4_bonds_to_the_centre_Å": {"H₂O": [2.021, 2.027, 2.031, 2.058, 2.094, 2.121]}, "ωB97M-V_chemical_potential_less_that_with_no_outer_waters_kJ_per_mol": -104.6}]}, {"species": "C₄H₂O₄²⁻", "spin": "singlet", "ωB97M-V_most_negative_donor's_charge_e": -0.79, "ωB97M-V_levels_eV": {"highest filled": -9.112, "lowest empty": 1.179}, "ωB97M-V_dipole_D": 7.71, "ωB97M-V_SMD_solvation_energy_kJ_per_mol": -893.0, "B3LYP-D4_zero_point_energy_kJ_per_mol": 148.7, "symmetry_number": 1, "searched": {"relaxations by the learned potential": 176, "constitutions ranked by DFT": 1, "forms that DFT began to relax": 2}, "its_clusters_with_outer_waters": [{"hydrogen_bonds_given_to_the_outer_waters": 0, "hydrogen_bonds_taken_from_them": 9, "ωB97M-V_charge_on_them_e": -0.61, "ωB97M-V_chemical_potential_less_that_with_no_outer_waters_kJ_per_mol": -40.2}, {"hydrogen_bonds_given_to_the_outer_waters": 0, "hydrogen_bonds_taken_from_them": 8, "ωB97M-V_charge_on_them_e": -0.58, "ωB97M-V_chemical_potential_less_that_with_no_outer_waters_kJ_per_mol": -35.7}, {"hydrogen_bonds_given_to_the_outer_waters": 0, "hydrogen_bonds_taken_from_them": 9, "ωB97M-V_charge_on_them_e": -0.61, "ωB97M-V_chemical_potential_less_that_with_no_outer_waters_kJ_per_mol": -31.8}]}, {"species": "[Ru(C₄H₃O₄)(OH)(H₂O)₄]⁺", "spin": "doublet", "spins_tried": ["doublet"], "ωB97M-V_⟨S²⟩": 0.753, "coordination_number": 6, "shape": "octahedral", "opposite_each_other": ["H₂O and H₂O", "H₂O and OH", "H₂O and carboxyl O of C₄H₃O₄"], "bonds_to_the_centre": [{"donor": "carboxyl O of C₄H₃O₄", "B3LYP-D4_lengths_Å": [2.029], "ωB97M-V_bond_orders": [0.44]}, {"donor": "OH", "B3LYP-D4_lengths_Å": [1.923], "ωB97M-V_bond_orders": [0.77]}, {"donor": "H₂O", "B3LYP-D4_lengths_Å": [2.093, 2.101, 2.111, 2.137], "ωB97M-V_bond_orders": [0.32, 0.34, 0.31, 0.27]}], "ωB97M-V_charges_e": {"Ru": 1.34, "C₄H₃O₄": -0.53, "H₂O, on average": 0.16, "OH": -0.47}, "ωB97M-V_spin_on_the_centre": 0.85, "the_ligands'_movable_protons_are_on": {"carboxyl O": 1}, "most_positive_proton": {"on": "O", "ωB97M-V_charge_e": 0.448, "B3LYP-D4_bond_length_Å": 0.973}, "ωB97M-V_levels_eV": {"highest filled": -9.225, "lowest empty": -0.6}, "ωB97M-V_dipole_D": 14.1, "ωB97M-V_SMD_solvation_energy_kJ_per_mol": -368.6, "B3LYP-D4_zero_point_energy_kJ_per_mol": 494.9, "symmetry_number": 1, "searched": {"relaxations by the learned potential": 440, "constitutions ranked by DFT": 49, "forms that DFT began to relax": 18}, "B3LYP-D4_harmonic_wavenumbers_cm⁻¹": "23 40 78 98 108 116 126 139 142 166 168 179 197 213 220 234 251 266 271 319 356 375 387 403 415 422 446 489 517 550 563 590 607 648 653 661 744 763 770 773 826 839 858 901 957 976 1009 1018 1162 1190 1304 1383 1436 1580 1597 1600 1617 1620 1696 1718 3141 3180 3215 3442 3695 3717 3718 3735 3764 3773 3789 3790", "B3LYP-D4_atoms_Å": "Ru 0.000 0.000 0.000; O -1.448 0.417 -1.359; C -1.387 1.311 -2.280; O -0.357 1.857 -2.707; C -2.712 1.662 -2.891; C -3.556 2.585 -2.406; C -3.275 3.370 -1.187; O -4.265 4.207 -0.883; O -2.252 3.297 -0.513; H -2.968 1.120 -3.808; H -4.497 2.797 -2.916; O -1.340 -1.388 0.856; O 1.298 -0.331 1.608; O 0.778 -1.405 -1.058; O -0.803 1.635 1.116; O 1.402 1.299 -0.873; H -4.040 4.707 -0.074; H -2.198 -1.428 0.398; H -1.552 -1.211 1.789; H 1.211 -1.195 2.047; H 2.245 -0.220 1.411; H 0.529 -2.275 -0.703; H -1.322 2.257 0.552; H -1.390 1.383 1.849; H 0.913 1.646 -1.675; H 1.589 2.072 -0.314", "its_clusters_with_outer_waters": [{"hydrogen_bonds_given_to_the_outer_waters": 7, "hydrogen_bonds_taken_from_them": 3, "ωB97M-V_charge_on_them_e": 0.49, "B3LYP-D4_bonds_to_the_centre_Å": {"carboxyl O of C₄H₃O₄": [2.094], "OH": [1.955], "H₂O": [2.073, 2.079, 2.079, 2.082]}, "ωB97M-V_chemical_potential_less_that_with_no_outer_waters_kJ_per_mol": -49.1}], "the_first_cluster's_B3LYP-D4_atoms_Å": "Ru 0.000 0.000 0.000; O -1.346 0.472 -1.533; C -1.476 1.620 -2.097; O -0.631 2.533 -2.092; C -2.755 1.834 -2.853; C -3.967 2.017 -2.307; C -4.235 2.023 -0.848; O -5.484 1.757 -0.551; O -3.375 2.264 0.007; H -2.649 1.853 -3.943; H -4.840 2.141 -2.951; O -1.204 -1.596 0.571; O 1.125 -0.397 1.696; O 1.048 -1.206 -1.127; O -1.091 1.365 1.126; O 1.250 1.573 -0.546; H -5.627 1.606 0.462; H -2.050 -1.634 0.048; H -1.491 -1.533 1.526; H 0.938 -1.241 2.192; H 2.107 -0.268 1.622; H 1.176 -2.055 -0.673; H -1.897 1.718 0.686; H -1.325 1.168 2.073; H 0.686 2.153 -1.125; H 1.563 2.093 0.240; O -5.860 1.174 1.916; H -5.435 0.280 1.918; H -5.244 1.744 2.426; O -1.681 1.195 3.717; H -0.842 1.670 3.941; H -2.385 1.869 3.587; O -4.564 -1.245 1.693; H -5.161 -2.009 1.730; H -4.214 -1.232 0.769; O 3.631 -0.404 -1.276; H 4.146 -1.184 -1.534; H 2.680 -0.703 -1.286; O 2.280 2.580 1.730; H 2.791 3.403 1.687; H 2.944 1.851 1.698; O -3.766 2.792 2.792; H -3.906 3.726 3.014; H -3.601 2.772 1.825; O 0.460 -2.513 3.209; H -0.502 -2.341 3.268; H 0.533 -3.378 2.777; O -3.424 -1.248 -0.835; H -3.743 -1.856 -1.545; H -2.879 -0.561 -1.274; O -2.158 -1.442 3.071; H -1.998 -0.520 3.379; H -3.077 -1.439 2.715; O 3.689 0.259 1.336; H 4.416 -0.157 1.822; H 3.802 0.008 0.378; O -4.320 -2.915 -2.815; H -4.005 -3.828 -2.726; H -5.288 -2.992 -2.828; O 0.784 2.313 4.098; H 1.293 2.433 3.262; H 0.842 3.166 4.553"}], "run_times": ["a search by a learned potential (OrbMol-v2, with a cheap continuum), with single points by B3LYP-D4 in C-PCM water in PySCF, 4 runs (3 to 19 atoms): 18 to 195 s each on 8 vCPUs (AMD EPYC).", "relaxation of the likeliest forms by B3LYP-D4 in C-PCM water, in PySCF, 2 runs (19 atoms): 747 to 863 s each on 8 vCPUs (AMD EPYC).", "a search by a learned potential (OrbMol-v2, with a cheap continuum), with single points and forces by B3LYP-D4 in C-PCM water in PySCF (19 atoms): 160 s on 8 vCPUs (Intel Xeon).", "relaxation of the likeliest forms by B3LYP-D4 in C-PCM water, in PySCF, 2 runs (3 to 10 atoms): 17 to 430 s each on 4 vCPUs (AMD EPYC).", "vibrations by B3LYP-D4 in C-PCM water, in PySCF, 2 runs (3 to 10 atoms): 5 to 171 s each on 4 vCPUs (AMD EPYC, Intel Xeon).", "def2-TZVPD single points in PySCF, in four functionals in SMD water, and in ωB97M-V also in C-PCM and a vacuum, 7 runs (3 to 23 atoms): 11 to 1,850 s each on 4 vCPUs (AMD EPYC, Intel Xeon).", "vibrations by B3LYP-D4 in C-PCM water, in PySCF, 2 runs (19 to 26 atoms): 388 to 1,068 s each on 16 vCPUs (AMD EPYC).", "a search of outer waters by a learned potential (OrbMol-v2, with a cheap continuum), 7 runs (46 to 62 atoms): 555 to 1,204 s each on 32 vCPUs (AMD EPYC, Intel Xeon).", "relaxation with outer waters by B3LYP-D4 in C-PCM water, in PySCF, 6 runs (46 to 55 atoms): 665 to 1,447 s each on 16 vCPUs (AMD EPYC, Intel Xeon).", "vibrations with outer waters by B3LYP-D4 in C-PCM water, in PySCF, 17 runs (46 to 62 atoms): 1,477 to 5,888 s each on 32 vCPUs (AMD EPYC, Intel Xeon).", "def2-TZVPD single points in PySCF, in three functionals in SMD water, 6 runs (46 to 55 atoms): 734 to 2,246 s each on 16 vCPUs (AMD EPYC, Intel Xeon).", "a search by a learned potential (OrbMol-v2, with a cheap continuum), with single points and forces by B3LYP-D4 in C-PCM water in PySCF, 2 runs (26 to 29 atoms): 2,078 to 2,257 s each on 16 vCPUs (Intel Xeon).", "relaxation of the likeliest forms by B3LYP-D4 in C-PCM water, in PySCF, 2 runs (26 atoms): 1,715 to 1,799 s each on 16 vCPUs (AMD EPYC).", "def2-TZVPD single points in PySCF, in four functionals in SMD water, and in ωB97M-V also in C-PCM and a vacuum, 5 runs (26 atoms): 804 to 987 s each on 8 vCPUs (AMD EPYC).", "relaxation with outer waters by B3LYP-D4 in C-PCM water, in PySCF (62 atoms): 1,949 s on 32 vCPUs (AMD EPYC).", "def2-TZVPD single points in PySCF, in three functionals in SMD water (62 atoms): 1,906 s on 32 vCPUs (Intel Xeon)."]}